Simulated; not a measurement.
{"formula": "TiMnIr2", "space_group": "P4/mmm", "property": "plasma frequency and Fermi velocity", "method": {"name": "r²SCAN", "program": "The DFT code and BoltzTraP2 26.3.1", "known_error": "In our tests on 28 metals, its plasma frequencies missed the measured ones by 13% in the median and were mostly too high, most of all in the magnets Fe and FeSn, at 1.7 and 2.6 times the measured."}, "notes": ["BoltzTraP2 interpolated the bands from 304 irreducible k-points. The sums over the Fermi surface are at 300 K, without spin–orbit coupling, averaged over magnetic domains. The plasma frequency is Drude's, unscreened. All electrons are taken to have one mean free path λ, which isn't calculated. Correlations that make electrons heavier are left out.", "These are the figures of the magnetic order that is given, and can change much with that order.", "The remaining notes are on the crystal's structure and ground state.", "r²SCAN can give a metal moments that are too large, or that the real one lacks, and can choose the wrong order."], "caution": "The crystal's structure or ground state is in some doubt; see the notes after the results.", "values": {"plasma_frequency_eV": 4.0, "rms_fermi_velocity_1e5_m_per_s": 5.39, "resistivity_times_mean_free_path_1e-16_ohm_m2": 17.5, "lowest_plasma_frequency_eV": 3.45, "highest_plasma_frequency_eV": 4.92, "resistivity_times_mean_free_path_along_best_axis_1e-16_ohm_m2": 11.8, "resistivity_times_mean_free_path_along_worst_axis_1e-16_ohm_m2": 23.0}, "structure": {"cell": {"a": 4.059, "c": 3.473}, "sites": [["Ti", "1a", 0, 0, 0], ["Mn", "1c", 0.5, 0.5, 0], ["Ir", "2e", 0, 0.5, 0.5]], "relaxed_in": "r²SCAN", "starting_structure": "a calculated one from the Open Quantum Materials Database"}, "ground_state": {"method": "r²SCAN", "program": "dft", "energy_above_hull_meV_per_atom": 0, "magnetic_order": "antiferromagnetic"}, "notes_on_the_results": {"notes": ["The plasma frequency is 3.45 eV in the ab plane and 4.92 along c, with a root mean square of 4.00. On their own k-mesh, these sums have 0.30 states per eV and atom at the Fermi level.", "The resistivity times λ is 23.0 × 10⁻¹⁶ Ω m² in the ab plane and 11.8 along c, with a harmonic mean of 17.5.", "The remaining notes are on the crystal's structure and ground state.", "In its magnetic order, a distortion strains the crystal by up to 0.2%, which is averaged out in the structure that is given."]}, "run_times": {"this_property": ["r²SCAN single point with band energies, 3 runs (8 atoms, 792 k-points, spin-polarised): from 21 s (bands at 115 k-points) to 29 s (bands at 320 k-points) on 16 vCPUs (AMD EPYC), summing to 72 s.", "BoltzTraP2, band interpolation and Boltzmann transport, 2 runs (8 atoms, 16 bands): 10 s (115 irreducible k-points) and 13 s (304 irreducible k-points) on 4 vCPUs (Intel Xeon).", "Together these used 21 vCPU-minutes."]}}